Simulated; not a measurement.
{"formula": "InN", "space_group": "P6_3mc", "property": "relaxed structure and ground state", "method": {"name": "PBEsol", "program": "dft", "in_general": "The crystal is relaxed with density functional theory in a plane-wave PAW code, using PBEsol, a GGA functional, with spin. DFT starts from a learned potential's guess (PET-MAD or PET-OMat) where that lies near the starting structure, and from the starting structure too where the guess goes far. A few collinear magnetic orders are tried wherever a moment survives, and the relaxation keeps the starting symmetry unless such an order lowers it. All this is at 0 K, for perfectly ordered crystals, without zero-point energy, spin–orbit coupling, a Hubbard U or long-range dispersion forces."}, "values": {"volume_Å3_per_atom": 15.47, "density_g_per_cm3": 6.91, "formation_energy_eV_per_atom": 0.001, "band_gap_eV": 0.0, "magnetic_order": "none"}, "structure": {"cell": {"a": 3.537, "c": 5.713}, "sites": [["In", "2b", "1/3", "2/3", 0], ["N", "2b", "1/3", "2/3", 0.3789]], "relaxed_in": "PBEsol", "starting_structure": "a measured one from the Crystallography Open Database", "before_relaxation": {"space_group": "P6_3mc", "cell": {"a": 3.533, "c": 5.693}, "sites": [["In", "2b", "1/3", "2/3", 0], ["N", "2b", "1/3", "2/3", 0.375]]}}, "measured": ["Measured at an unlisted temperature: a = 3.533 Å and c = 5.693 Å (Juza and Hahn, Zeitschrift für anorganische und allgemeine Chemie, 1938; COD 1010169). Cells that old were often given in kX units, and so may be 0.2% too short. The relaxed volume is 0.6% larger. In the measured cell, the relaxed fractional coordinates put every atom within 0.02 Å of its measured place."], "notes_on_the_results": {"notes": ["Relaxed InN: space group P6_3mc, 4 atoms in the primitive cell, 15.47 Å³ per atom, 6.91 g/cm³", "Neighbours: In has 4 N at 2.16 Å [InN₄ tetrahedron]. N has 4 In at 2.16 Å. The shortest In–In distance is 3.51 Å.", "Formation energy: 0.001 eV per atom, from tetragonal In (space group I4/mmm) and N₂ molecules.", "Magnetism: no moments survive from a start with parallel spins.", "Band gap (PBEsol): none, or under 0.05 eV, as the valence and conduction bands touch or nearly do. The density of states at the Fermi level, averaged over about 0.1 eV, is under 0.02 per eV per atom."]}, "run_times": {"this_calculation": ["PBEsol single point, 3 runs (4 atoms): from 2 s (600 k-points, light settings) to 3 s (600 k-points, spin-polarised, light settings) on 4 vCPUs (Intel Xeon), summing to 8 s.", "PBEsol relaxation, 2 runs (4 atoms, 4 steps): 9 s (847 k-points) and 26 s (4,332 k-points) on 4 vCPUs (Intel Xeon).", "PBEsol single point with band energies, 3 runs (4 atoms, 847 k-points): from 3 s (bands at 3 k-points) to 19 s (bands at 300 k-points) on 4 vCPUs (Intel Xeon), summing to 37 s.", "Together these used 5.3 vCPU-minutes."]}}